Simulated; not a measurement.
{"formula": "Y6Co2Pt", "space_group": "Immm", "property": "magnetic ground state among collinear orders", "method": {"name": "r²SCAN", "program": "dft", "known_error": "On metals of V to Ni other than oxides and halides in our tests, it told rightly whether a magnet has a net moment or is an antiferromagnet in 82 of 96, made strong magnets' net moments 14% too large on average, and gave moments to 13 of 22 that have no magnetic order. Its competing phases and elements may have used any of our builds. Put on one zero, their energies agreed within 0.13 meV per atom in nine of ten, but about one magnetic run in fifty ended in another state."}, "notes": ["The moments are spins alone, and a site's is that within a sphere whose radius is about 0.4 of its atom's shortest bond.", "A label such as Y1 counts that element's sites, in the structure's order.", "The values with spin–orbit coupling rest on a further run, with no atom moved and the spins started along c. All the others leave it out.", "The polarisation is averaged over about 0.1 eV.", "Moments that are too large can reverse the polarisation's sign, as they do in iron.", "r²SCAN puts the magnetic metals Cr, Fe and Co too low in energy beside many of their compounds, so one that has been made can seem unstable, most of all where that element is among its competing phases.", "In our tests r²SCAN made most magnetic metals' net moments too large, a few by over half. A weak moment can be several times too large, and even a large one may not be real."], "caution": "Some of these results are doubtful; see the notes after them.", "structure": {"cell": {"a": 9.553, "b": 9.39, "c": 9.642}, "sites": [["Y", "8l", 0, 0.1827, 0.1694], ["Y", "8m", 0.3153, 0, 0.2533], ["Y", "8n", 0.3247, 0.2682, 0], ["Co", "4e", 0.1683, 0, 0], ["Co", "4i", 0, 0, 0.3899], ["Pt", "2b", 0, 0.5, 0.5], ["Pt", "2d", 0.5, 0, 0.5]], "relaxed_in": "r²SCAN", "starting_structure": "a calculated one from the Alexandria database"}, "values": {"magnetic_order": "ferrimagnetic", "kind_of_order_is_decided_in_this_method": false, "net_moment_μB_per_formula_unit": 0.08, "magnetisation_T": 0.004, "site_moments_μB": {"Y1": 0.04, "Co1": -1.08, "Co2": 1.14, "Pt1": -0.05, "Pt2": 0.04}, "spin_polarisation_at_fermi_level_percent": 14, "with_spin_orbit": {"sizes_of_spin_moments_μB": {"Co": 1.11}, "net_spin_moment_μB_per_formula_unit": 0.08}, "without_it_on_the_same_k_points": {"sizes_of_spin_moments_μB": {"Co": 1.12}, "net_spin_moment_μB_per_formula_unit": 0.08}, "list_of_orders": [{"order": "spins opposed in none of the Co2–Co2 pairs at 2.15 Å, none of the Co1–Co1 pairs at 3.16 Å, none of the Co1–Co2 pairs at 4.06 Å and all at 5.77 Å", "energy_meV_per_magnetic_atom": -23}, {"order": "the ground state's order (spins opposed in none of the Co2–Co2 pairs at 2.15 Å, none of the Co1–Co1 pairs at 3.16 Å, all of the Co1–Co2 pairs at 4.06 Å and all at 5.77 Å)", "energy_meV_per_magnetic_atom": -22}, {"order": "spins opposed in none of the Co2–Co2 pairs at 2.15 Å, none of the Co1–Co1 pairs at 3.16 Å, all of the Co1–Co2 pairs at 4.06 Å and none at 5.77 Å", "energy_meV_per_magnetic_atom": -10.5}, {"order": "parallel spins", "energy_meV_per_magnetic_atom": 0}, {"order": "spins opposed in all of the Co2–Co2 pairs at 2.15 Å, none of the Co1–Co1 pairs at 3.16 Å, all of the Co1–Co2 pairs at 4.06 Å and half at 5.77 Å (0.3 to 1.1 μB on Co)", "energy_meV_per_magnetic_atom": 10.1}]}, "ground_state": {"method": "r²SCAN", "program": "dft", "energy_above_hull_meV_per_atom": 55}, "notes_on_the_results": {"notes": ["Another order lies about as low in the rougher runs, and the net moment is small, so the kind of order isn't decided.", "By their coarse meshes of k-points, the list's energies can be several meV off.", "Spins are parallel out to 3.22 Å, and opposed in all of the Co1–Co2 pairs at 4.09 Å and in all at 5.76 Å.", "This is the lowest state found from 18 collinear starts. The list's distances and energies, per Co, are from rougher runs with fewer k-points, on the structure relaxed from parallel spins. With the two compared states relaxed and with the full k-points, this state lies 27 meV per Co below parallel spins. The order that is lowest in the list ends 0.5 meV per Co above this one. The list leaves out further states, from +9.7 up."]}}